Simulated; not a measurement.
{"material": "amorphous SiO₂/largely crystalline HfO₂ with an oxide layer of 75% Po and 25% Dy", "family": "dipole layers between amorphous silica and largely crystalline hafnia", "design": {"dopant": "Dy", "codopant": "Po", "share": 75}, "added_cations_1e14_per_cm2": {"Dy": 1.81, "Po": 5.44}, "method": "Learned potentials made this structure. NEP89 quenched the two films, and PET-MAD relaxed them, and then, with every mass set to 25 u, melted the middle of the stack at 5000 K, held it at 3200 K for 4.5 ps, cooled it to 1400 K in 9 ps and then to 100 K, and relaxed it. r²SCAN in our DFT code at 500 eV (PAW, Γ point, dipole correction) then relaxed it for up to 12 steps, towards 0.12 eV/Å. Atoms tagged 0 stayed where the potentials put them, and those tagged 2 moved as one body. The undoped stacks' and crystalline oxides' values were calculated beforehand in our DFT code, with the same PAW files. A threshold shift is the vacuum step of a blank, which is the same stack with a layer of HfO₂, less this stack's. The learned potential is poor for open 4f shells, so it melted Y in place of Dy, and only the DFT relaxation tells the two apart. There Dy is trivalent, with its 4f electrons held in the core, so their levels are left out of the gap.", "check_against_measurements": "This method missed its check: for six elements, differences between mean shifts were 0.32 V off, where 0.25 was allowed and predicting no change gives 0.44. That supports a large change's direction, and not its size. The other quantities are unchecked. Measured with Dy alone, in other stacks: about −0.25 V from a 1 nm cap, of which an unknown share reached the interface (Van Elshocht et al., Journal of Vacuum Science and Technology B 27, 209, 2009). No measured shift was compared for Po.", "limits": "There is no silicon channel, gate metal or fixed charge, and the layer was put at the interface by hand. The potentials have no explicit long-range electrostatics. PET-MAD's energies favour large dipoles more than r²SCAN's do, so it probably exaggerates differences between layers. The slab's free faces can set its gap. The melt's height is fixed by an assumed volume for each oxide, which the added thickness mostly repeats.", "note": "This is one small glass. Its step scatters from glass to glass by 0.6 to 1.2 V, depending on the layer, so only the mean of many is a prediction. A state's shares are as our DFT code divides it among the atoms, and another division would give other shares.", "caution": "Some of these results are doubtful; see the notes after them.", "zero_of_the_shifts": "The blank only adds HfO₂ to HfO₂, which should shift nothing, yet its vacuum step lies 0.26 ± 0.05 V from that of the stack with no layer, for an unknown cause. So the zero of these shifts is unsure by about that much, and those from the blank were mostly more negative than the measured ones.", "threshold_shift_of_all_cells_V": {"mean": -0.756, "standard_error": 0.068, "cells": 127, "mean_from_the_stack_with_no_layer": -0.495}, "r2SCAN": {"vacuum_step_hafnia_less_silica_eV": -1.558, "slab_gap_eV": 3.387, "highest_filled_state_shares": {"O": 0.93, "Si": 0.0, "Hf": 0.03, "Po": 0.04, "Dy": 0.0}, "lowest_empty_state_shares": {"O": 0.49, "Si": 0.01, "Hf": 0.12, "Po": 0.39, "Dy": 0.0}, "threshold_shift_V": 0.56, "largest_force_left_eV_per_angstrom": 0.169, "dopants": {"Dy": {"effective_coordination_number": 4.64, "oxygen_bond_angstrom": 2.226, "share_of_its_oxygens_on_Si": 0.67, "share_of_its_oxygens_on_Hf": 0.33}, "Po": {"effective_coordination_number": 3.97, "oxygen_bond_angstrom": 2.114, "share_of_its_oxygens_on_Si": 0.37, "share_of_its_oxygens_on_Hf": 0.63}}, "Si_O_Si_bridges": 41, "oxygens_on_one_Si": 15, "O_O_bonds": 0}, "structure_from_the_learned_potentials": {"cell_angstrom": [10.5, 10.5, 30.0], "elements": "O O Si Si Si Si O Si O O O Si O O O O O O O O Si Si Si Si O O O O O O O Si O O O O O O Si O Si O O O Si Si Si Si O O Si Si Si O O O Si O O O O O O Si Si Si O O O O O O Hf O O O Hf O Hf O O Hf Hf O Hf O O O O Hf O Hf Hf O O O O O O O O O O O O O O O O Hf O O Hf Hf O Hf O O O O Hf Hf Hf O Hf Hf Hf Hf O O O O O O Hf O O O O Hf Hf O O Hf Po O O O Po O O Dy O O Dy O Po O O O O Po Po Po O O O", "tags": "01000011111001110101001001000010001001101101101111101111101100010011000011211122222122212221112211222121211111121222211212121221121122211211212111111111111111111111111", "positions_angstrom": [[1.488, 1.186, 7.251], [3.721, 1.339, 10.442], [5.208, 3.607, 6.595], [2.001, 6.512, 8.816], [0.108, 1.765, 7.945], [2.524, 10.424, 7.025], [0.276, 3.67, 11.688], [6.955, 0.703, 12.289], [6.238, 2.259, 15.946], [7.451, 6.495, 15.901], [7.926, 0.954, 13.585], [10.142, 4.735, 8.245], [2.964, 9.984, 8.544], [8.154, 8.474, 11.228], [4.876, 9.416, 10.239], [0.452, 9.554, 16.642], [0.076, 7.246, 5.451], [9.167, 9.27, 14.625], [6.92, 10.474, 6.463], [7.663, 0.48, 10.841], [5.449, 0.636, 6.797], [6.545, 5.991, 6.736], [5.018, 5.883, 11.92], [3.738, 6.014, 6.46], [5.057, 3.62, 8.211], [6.63, 3.752, 10.141], [7.717, 6.801, 5.98], [5.443, 2.107, 6.118], [2.614, 6.814, 5.627], [1.752, 9.341, 6.093], [2.307, 7.195, 10.271], [5.653, 4.68, 9.274], [9.348, 0.839, 7.436], [1.266, 7.563, 7.819], [3.547, 8.728, 12.298], [9.539, 5.99, 7.424], [3.376, 6.123, 8.045], [5.938, 9.946, 12.596], [9.451, 4.526, 11.236], [9.103, 8.836, 6.566], [5.091, 8.858, 11.733], [0.387, 1.576, 9.545], [10.342, 3.314, 7.465], [10.017, 9.778, 9.906], [6.739, 3.525, 11.719], [9.23, 7.217, 6.38], [3.014, 1.925, 11.793], [7.407, 7.422, 17.201], [4.711, 5.426, 10.371], [9.261, 4.506, 9.611], [0.532, 0.327, 10.671], [4.172, 0.146, 9.422], [2.156, 8.378, 11.44], [8.338, 3.543, 11.989], [9.521, 5.94, 11.956], [0.874, 1.014, 14.592], [9.834, 8.598, 15.942], [7.96, 9.428, 8.66], [1.45, 1.452, 11.812], [1.807, 9.79, 10.776], [6.523, 4.466, 6.169], [3.907, 4.44, 6.032], [3.986, 0.092, 6.277], [8.421, 9.647, 10.19], [1.427, 7.761, 6.203], [8.323, 10.082, 7.234], [6.084, 4.785, 12.516], [1.107, 7.866, 12.525], [5.176, 6.732, 6.269], [1.083, 5.178, 8.856], [6.45, 5.825, 8.387], [5.37, 0.556, 8.416], [7.499, 1.018, 20.408], [5.75, 5.141, 20.898], [7.542, 4.057, 22.727], [6.271, 0.175, 17.663], [0.687, 1.226, 16.681], [5.925, 7.743, 20.425], [7.543, 7.838, 24.105], [0.547, 6.591, 22.524], [4.042, 4.063, 22.736], [5.793, 5.174, 23.01], [4.04, 7.841, 24.111], [1.358, 4.638, 14.308], [5.793, 10.43, 23.018], [0.542, 4.062, 22.736], [9.292, 1.292, 24.498], [8.431, 8.675, 16.913], [2.291, 1.297, 24.506], [4.042, 2.593, 24.13], [5.792, 1.294, 24.496], [4.202, 6.391, 20.425], [4.247, 6.374, 17.095], [5.866, 2.458, 20.742], [2.292, 8.989, 24.542], [2.292, 3.742, 24.549], [0.751, 3.202, 16.938], [2.201, 10.387, 20.801], [9.289, 3.737, 24.547], [0.545, 9.316, 22.726], [4.035, 1.344, 22.543], [10.028, 0.199, 12.065], [2.291, 6.547, 24.489], [2.452, 2.554, 20.627], [7.541, 1.339, 22.541], [0.618, 7.699, 19.74], [10.444, 3.442, 19.706], [10.342, 5.379, 18.066], [3.722, 7.954, 19.136], [6.124, 3.858, 19.32], [9.221, 5.612, 20.873], [4.03, 6.592, 22.525], [0.635, 5.298, 16.121], [0.544, 7.839, 24.11], [5.794, 8.985, 24.537], [2.292, 10.435, 23.023], [7.542, 9.312, 22.719], [0.857, 0.789, 18.69], [3.664, 1.316, 13.177], [4.041, 9.316, 22.726], [4.798, 1.353, 16.995], [0.542, 2.592, 24.13], [4.081, 1.529, 20.343], [9.294, 6.542, 24.478], [0.665, 1.758, 20.453], [9.292, 5.173, 23.01], [2.292, 5.179, 23.014], [5.499, 9.322, 19.039], [7.547, 9.583, 19.534], [5.795, 3.739, 24.548], [3.733, 5.956, 12.876], [7.284, 4.268, 17.597], [5.79, 6.545, 24.476], [0.544, 1.344, 22.543], [7.542, 2.59, 24.126], [7.904, 2.588, 19.246], [5.6, 0.001, 20.829], [9.291, 8.982, 24.536], [2.372, 5.519, 20.759], [9.308, 3.473, 17.853], [9.294, 10.429, 23.019], [5.699, 7.365, 11.876], [7.541, 6.586, 22.522], [0.451, 5.614, 19.951], [8.006, 7.652, 20.479], [4.918, 10.378, 15.382], [9.173, 1.555, 16.803], [4.649, 5.367, 18.707], [1.839, 5.121, 12.432], [3.1, 3.526, 11.897], [4.668, 2.672, 18.557], [9.459, 7.957, 12.78], [9.377, 0.554, 20.923], [7.833, 6.748, 18.635], [7.603, 0.364, 15.786], [5.06, 5.117, 15.932], [3.084, 10.426, 14.521], [5.82, 7.9, 17.409], [6.122, 2.11, 12.16], [3.943, 0.167, 18.734], [2.351, 6.161, 16.793], [7.034, 4.441, 15.56], [10.167, 1.874, 13.172], [1.811, 9.234, 19.069], [10.343, 7.102, 15.598], [9.211, 4.29, 15.902], [2.823, 1.105, 16.241]]}, "structure_after_r2SCAN": {"cell_angstrom": [10.5, 10.5, 30.0], "elements": "O O Si Si Si Si O Si O O O Si O O O O O O O O Si Si Si Si O O O O O O O Si O O O O O O Si O Si O O O Si Si Si Si O O Si Si Si O O O Si O O O O O O Si Si Si O O O O O O Hf O O O Hf O Hf O O Hf Hf O Hf O O O O Hf O Hf Hf O O O O O O O O O O O O O O O O Hf O O Hf Hf O Hf O O O O Hf Hf Hf O Hf Hf Hf Hf O O O O O O Hf O O O O Hf Hf O O Hf Po O O O Po O O Dy O O Dy O Po O O O O Po Po Po O O O", "tags": "01000011111001110101001001000010001001101101101111101111101100010011000011211122222122212221112211222121211111121222211212121221121122211211212111111111111111111111111", "positions_angstrom": [[1.488, 1.186, 7.251], [3.751, 1.301, 10.473], [5.208, 3.607, 6.595], [2.001, 6.512, 8.816], [0.108, 1.765, 7.945], [2.524, 10.424, 7.025], [0.36, 3.634, 11.54], [7.02, 0.657, 12.281], [6.139, 1.485, 15.773], [7.406, 5.711, 15.686], [8.033, 0.802, 13.58], [10.142, 4.735, 8.245], [2.964, 9.984, 8.544], [8.028, 8.461, 11.16], [4.894, 9.394, 10.217], [0.388, 8.892, 16.451], [0.076, 7.246, 5.451], [9.052, 8.724, 14.535], [6.92, 10.474, 6.463], [7.726, 0.501, 10.825], [5.449, 0.636, 6.797], [6.545, 5.991, 6.736], [5.031, 5.824, 11.949], [3.738, 6.014, 6.46], [5.057, 3.62, 8.211], [6.634, 3.726, 10.13], [7.717, 6.801, 5.98], [5.443, 2.107, 6.118], [2.614, 6.814, 5.627], [1.752, 9.341, 6.093], [2.318, 7.136, 10.284], [5.653, 4.68, 9.274], [9.348, 0.839, 7.436], [1.266, 7.563, 7.819], [3.614, 8.667, 12.263], [9.539, 5.99, 7.424], [3.376, 6.123, 8.045], [6.0, 9.908, 12.569], [9.518, 4.465, 11.177], [9.103, 8.836, 6.566], [5.175, 8.812, 11.688], [0.356, 1.492, 9.543], [10.342, 3.314, 7.465], [10.044, 9.634, 9.93], [6.796, 3.497, 11.698], [9.23, 7.217, 6.38], [3.017, 1.766, 11.851], [7.349, 6.638, 16.982], [4.702, 5.372, 10.398], [9.233, 4.478, 9.574], [0.539, 0.252, 10.666], [4.172, 0.146, 9.422], [2.2, 8.322, 11.418], [8.4, 3.51, 11.96], [9.615, 5.888, 11.876], [0.611, 0.573, 14.506], [9.752, 7.939, 15.791], [7.96, 9.428, 8.66], [1.438, 1.379, 11.805], [1.847, 9.738, 10.768], [6.523, 4.466, 6.169], [3.907, 4.44, 6.032], [3.986, 0.092, 6.277], [8.425, 9.632, 10.169], [1.427, 7.761, 6.203], [8.323, 10.082, 7.234], [6.141, 4.745, 12.514], [1.191, 7.877, 12.561], [5.176, 6.732, 6.269], [1.083, 5.178, 8.856], [6.45, 5.825, 8.387], [5.37, 0.556, 8.416], [7.428, 0.195, 20.166], [5.672, 4.297, 20.657], [7.476, 3.176, 22.486], [6.206, -0.617, 17.442], [0.65, 0.588, 16.575], [5.841, 6.899, 20.199], [7.477, 6.957, 23.864], [0.481, 5.71, 22.283], [3.976, 3.182, 22.495], [5.727, 4.293, 22.769], [3.975, 6.96, 23.87], [1.297, 4.063, 14.182], [5.727, 9.549, 22.777], [0.476, 3.181, 22.495], [9.226, 0.411, 24.257], [8.362, 7.914, 16.748], [2.225, 0.416, 24.264], [3.976, 1.712, 23.888], [5.727, 0.413, 24.255], [4.136, 5.562, 20.19], [4.162, 5.623, 16.892], [5.767, 1.6, 20.512], [2.227, 8.108, 24.301], [2.226, 2.861, 24.308], [0.672, 2.548, 16.806], [2.198, 9.511, 20.583], [9.223, 2.856, 24.306], [0.479, 8.435, 22.485], [3.969, 0.463, 22.302], [10.027, 0.091, 12.036], [2.225, 5.666, 24.248], [2.376, 1.706, 20.451], [7.475, 0.458, 22.3], [0.551, 6.929, 19.53], [10.377, 2.676, 19.506], [10.21, 4.693, 17.906], [3.635, 7.127, 18.89], [6.007, 3.011, 19.097], [9.129, 4.808, 20.644], [3.964, 5.711, 22.284], [0.512, 4.653, 16.001], [0.478, 6.958, 23.869], [5.728, 8.104, 24.296], [2.226, 9.554, 22.782], [7.476, 8.431, 22.478], [0.852, 0.006, 18.534], [3.604, 1.019, 13.197], [3.975, 8.435, 22.485], [4.692, 0.544, 16.778], [0.476, 1.711, 23.889], [3.981, 0.664, 20.126], [9.228, 5.661, 24.237], [0.567, 0.991, 20.256], [9.226, 4.292, 22.769], [2.226, 4.298, 22.773], [5.437, 8.497, 18.808], [7.475, 8.745, 19.335], [5.73, 2.858, 24.307], [3.749, 5.861, 12.901], [7.169, 3.483, 17.385], [5.725, 5.664, 24.235], [0.478, 0.463, 22.302], [7.476, 1.709, 23.885], [7.822, 1.834, 19.078], [5.516, -0.852, 20.586], [9.225, 8.102, 24.294], [2.31, 4.694, 20.531], [9.201, 2.776, 17.696], [9.228, 9.548, 22.778], [5.714, 7.303, 11.865], [7.475, 5.705, 22.281], [0.386, 4.878, 19.785], [7.911, 6.805, 20.262], [4.649, 9.574, 15.174], [9.108, 0.874, 16.752], [4.565, 4.552, 18.463], [1.88, 4.871, 12.455], [3.179, 3.362, 12.008], [4.541, 1.839, 18.347], [9.512, 7.917, 12.54], [9.307, -0.262, 20.665], [7.752, 5.955, 18.414], [7.61, -0.253, 15.683], [4.969, 4.39, 15.696], [2.92, 9.941, 14.259], [5.759, 7.102, 17.178], [6.215, 2.088, 12.231], [3.853, -0.695, 18.476], [2.248, 5.488, 16.642], [6.92, 3.687, 15.362], [10.131, 1.718, 13.216], [1.763, 8.441, 18.84], [10.271, 6.462, 15.42], [9.134, 3.53, 15.675], [2.704, 0.513, 16.066]]}, "notes_on_the_results": {"known_limit": "Where our DFT code holds a lanthanide's 4f shell in the core, it uses pslibrary's PAW files with an added f projector. That projector was set by agreement with VASP, so a repeat in VASP isn't wholly independent. "}, "run_times": ["melt and quench of 2 cells with the learned potential PET-MAD, 64 runs (167 atoms): 2,096 to 4,806 s each on 4 vCPUs (AMD EPYC, Intel Xeon).", "r²SCAN relaxation in our DFT code, 128 runs (167 atoms): 538 to 2,374 s each on 16 vCPUs (AMD EPYC, Intel Xeon).", "HSE06 single point in our DFT code, 4 runs (167 atoms): 766 to 1,958 s each on 16 vCPUs (AMD EPYC, Intel Xeon)."]}